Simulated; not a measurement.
{"formula": "SrNiSn", "space_group": "C2/m", "property": "relaxed structure and formation energy", "method": {"name": "r²SCAN", "program": "dft", "known_error": "On alloys and other crystals with few anions or none in our tests, it missed measured formation enthalpies by 0.05 eV per atom and volumes by 1.5% on average. Its competing phases and elements may have used one too. Put on one zero, their energies agreed within 0.13 meV per atom in nine of ten, but about one magnetic run in fifty ended in another state."}, "notes": ["A learned potential took the relaxation's first steps, and DFT finished it. No distortion of lower symmetry was looked for, except any that an order of spins or orbitals brings, so the crystal may be unstable against one.", "The values with spin–orbit coupling rest on a further run, with no atom moved. All the others leave it out.", "The hull is built from a list of measured and predicted phases of these elements, in the same method. Most of those were relaxed by a learned potential and then loosely by DFT, which in a few left the potential's cell as it was.", "In our tests the cohesive energies of 22 transition metals missed by 0.4 eV per atom on average, and a compound carries its elements' errors in proportion.", "The states at the Fermi level are averaged over about 0.1 eV.", "The formation energy is relative to fcc Sr (ferromagnetic in r²SCAN, unlike the real metal; the moments lower that metal by about 8 meV per Sr atom), ferromagnetic fcc Ni and grey Sn.", "r²SCAN puts grey tin, the reference for Sn, about 0.1 eV per atom too far below white tin, the metal (against the real difference in Mehl et al., arXiv:2010.07168). So a metal's formation energy can be about 0.1 eV too high for each Sn atom, as our fit to measured intermetallics also finds, with a wide scatter. That changes its energy above the hull only where elemental Sn is a competing phase."], "values": {"formation_energy_eV_per_atom": -0.48, "energy_above_hull_meV_per_atom": 50, "cohesive_energy_eV_per_atom": 3.72, "band_gap_eV": 0.0, "states_at_fermi_level_per_eV_per_atom": 0.61, "unenhanced_sommerfeld_coefficient_mJ_per_K2_per_mol_of_atoms": 1.43, "density_g_per_cm3": 5.84, "volume_Å3_per_atom": 25.14, "magnetic_order": "none", "formation_energy_with_spin_orbit_eV_per_atom": -0.481, "band_gap_with_spin_orbit_eV": 0.0, "states_at_fermi_level_with_spin_orbit_per_eV_per_atom": 0.61, "dimensions_of_bonding": 3, "is_polar": false, "nearest_neighbours_Å": {"Ni–Sn": 2.51, "Sr–Ni": 2.91}, "neighbours": {"Sr": "4 Ni (1 at 2.91, 1 at 3.20 and 2 at 3.47 Å) and 7 Sn at 3.49 to 3.64 Å", "Ni": "3 Sn (2 at 2.51 and 1 at 2.53 Å), 2 Ni at 2.65 Å and 4 Sr (1 at 2.91, 1 at 3.20 and 2 at 3.47 Å)", "Sn": "3 Ni (2 at 2.51 and 1 at 2.53 Å) and 7 Sr at 3.49 to 3.64 Å"}, "shortest_distances_of_other_pairs_Å": {"Sn–Sn": 3.7, "Sr–Sr": 3.83}, "lowest_mixture_of_other_formulas": [{"formula": "SrSn", "space_group": "Cmcm", "share_of_atoms": 0.667, "formation_energy_eV_per_atom": -0.795, "structure_is_from": "the Materials Project"}, {"formula": "Ni", "share_of_atoms": 0.333}], "energy_above_that_mixture_meV_per_atom": 50}, "structure": {"cell": {"a": 12.326, "b": 4.4, "c": 5.682, "beta": 101.77}, "sites": [["Sr", "4i", 0.1153, 0, 0.3189], ["Ni", "4i", 0.2075, 0, 0.8871], ["Sn", "4i", 0.3912, 0, 0.1813]], "relaxed_in": "r²SCAN", "before_relaxation": {"source": "a calculated one from the Open Quantum Materials Database", "space_group": "C2/m", "cell": {"a": 12.262, "b": 4.445, "c": 5.678, "beta": 101.6}, "sites": [["Sr", "4i", 0.1169, 0, 0.3199], ["Ni", "4i", 0.2071, 0, 0.8841], ["Sn", "4i", 0.3941, 0, 0.182]]}}, "notes_on_the_results": {"notes": ["Another structure of this formula, one from OQMD in space group P2_1/c, lies 10 meV per atom below the crystal. That structure has a formation energy of −0.490 eV per atom and 25.0 Å³ per atom, and is listed with 12 atoms in its primitive cell. On its own mesh of k-points, that structure's gap is zero in r²SCAN.", "No lower state came from starting with parallel or opposed spins."]}, "run_times": {"relaxation_and_ground_state": ["The learned potential PET-OMat, first guess at the structure, which DFT may not use (6 atoms): 6 s on 4 vCPUs (AMD EPYC).", "r²SCAN single point, 9 runs (6 atoms): from 8 s (240 k-points, light settings) to 29 s (240 k-points, spin-polarised, light settings) on 4 vCPUs (AMD EPYC), summing to 2.4 min.", "r²SCAN single point, 4 runs (12 atoms, 120 k-points, spin-polarised, light settings): 10 to 13 s each on 16 vCPUs (AMD EPYC), summing to 47 s.", "r²SCAN relaxation (6 atoms, 240 k-points, 6 steps): 15 s on 16 vCPUs (AMD EPYC).", "r²SCAN single point with band energies (6 atoms, 360 k-points, bands at 419 k-points): 23 s on 16 vCPUs (AMD EPYC).", "r²SCAN single point with density of states (6 atoms, 135 k-points, 1,080-point k-mesh for the density of states): 9 s on 16 vCPUs (AMD EPYC).", "r²SCAN+SOC single point with density of states (6 atoms, 135 k-points, 1,080-point k-mesh for the density of states): 22 s on 16 vCPUs (AMD EPYC).", "Together these used 41 vCPU-minutes."]}}